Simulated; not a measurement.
{"material": "CaRh3B2", "space_group": "P6/mmm (191)", "method": "Plane-wave PAW DFT in our DFT code, on a perfect, fully ordered crystal, which may really be disordered, or stable only at another pressure or temperature. The main method, r²SCAN, relaxed it at 0 K within its space group, and searched its primitive cell for a lower electronic or magnetic state. Its Fermi surface is in r²SCAN, PBEsol, LAK (the meta-GGA of Lebeda, Aschebrock and Kümmel), HSE06 and r²SCAN with spin–orbit coupling, all from that structure and any moments, with no further search. Spin–orbit coupling is left out unless it's named. The interpolated bands were cut into sheets at a row of energies, for a thermal mean at 295 K, and Chambers's formula was summed over the electrons' semiclassical orbits on them, without magnetic breakdown. Except in any section on phonons, the scattering isn't calculated. Every state is assumed to have either the same mean free path λ or the same relaxation time, whose size then cancels from the weak-field Hall coefficient.", "definitions": "The Hall tensor R is that of E = (R B) × J, and is negative for electrons. Its mean is a third of its trace. The Hall density is 1/|eR|, from that mean, and counts the carriers only for a single round pocket. ρλ is the resistivity times an equal path, and its mean is that of the mean conductivity. The Hall mobility is the size of the mean R over the mean resistivity, so in an anisotropic metal it mixes directions. It's left out where the anisotropy is extreme, or puts it above the mobility for every choice of axes. The ballistic conductance is per area of the named plane. x lies along a, y in the plane of a and b, and z at right angles to both.", "tests": "Our tests, as shares of a Hall tensor's largest component (or of 0.5e-10 m³/C, if that is more), for assumed scattering: in the main method, finer meshes and sheets moved about 4,000 metals' tensors at 0 K by a median 0.3%, about one in 100 by over 10%, and the worst by 56%. Our own sum over the triangles stands in for the orbits where the usual sheets failed, where ρλ differs over tenfold between directions, or where the tensors at 0 and 295 K lie very far apart. In PBEsol, VASP with BoltzTraP2 repeated 131 cells of up to 8 atoms within a median 2.5% for equal paths and 5% for equal times, though a tenth were over about 20% off, and the worst 73%. The finer settings moved the mean transverse magnetoresistance at 100 T nm by a median 0.3% of itself and up to 20%, where it's over 0.001%. HSE06's k-mesh is twice as coarse as the others', and neither it nor the phonons' meshes were tested.", "lab_check": "Our Hall coefficients missed their lab check, which was fixed beforehand for equal paths. In 15 nonmagnetic compounds at room temperature, two of them silicides and none an aluminide, the main method's differed from the measured ones by a median 59%, with one sign wrong, and 5 of 14 elements' signs were wrong too. For equal times the compounds' differed by 57%, with no sign wrong. With the phonons' own scattering they differed by 39%, with no sign wrong, in the 14 that gave a value. Most of the measurements are of films or were read off figures, and three doubtful ones were left out. Other studies of three of our worst misses, which we looked for only afterwards, differ from those used by up to tenfold and lie nearer to ours, so these figures may overstate our errors up to twofold.", "series": ["Crystals in P6/mmm with 2 B, 3 Rh and 1 X in the primitive cell: Hall coefficients"], "doubts": ["Some of these results are doubtful; see the notes after them."], "with_the_phonons'_scattering": "Its phonons weren't calculated, so its stability is unchecked too.", "Hall_coefficient_at_295_K_for_assumed_scattering_1e-10_m3_C": {"r²SCAN": {"equal_mean_free_paths": {"field along a": -0.654, "field along c": 1.94, "mean": 0.211}, "equal_relaxation_times": {"field along a": 3.53, "field along c": 3.79, "mean": 3.62}}, "PBEsol": {"equal_mean_free_paths": {"field along a": -0.95, "field along c": 1.95, "mean": 0.017}, "equal_relaxation_times": {"field along a": 3.1, "field along c": 3.84, "mean": 3.35}}, "LAK": {"equal_mean_free_paths": {"field along a": -0.147, "field along c": 2.19, "mean": 0.631}, "equal_relaxation_times": {"field along a": 4.07, "field along c": 4.18, "mean": 4.11}}, "HSE06": {"equal_mean_free_paths": {"field along a": 2.66, "field along c": 3.1, "mean": 2.81}, "equal_relaxation_times": {"field along a": 5.63, "field along c": 4.07, "mean": 5.11}}, "r²SCAN with spin–orbit coupling": {"equal_mean_free_paths": {"field along a": -0.564, "field along c": 1.52, "mean": 0.129}, "equal_relaxation_times": {"field along a": 3.62, "field along c": 3.36, "mean": 3.53}}}, "its_mean_for_equal_paths": {"sign": "It's within 0.05e-10 m³/C of zero in at least one method, so its sign is unsure.", "range_across_methods_1e-10_m3_C": 2.79, "as_percent_of_their_mean_size": 370.0}, "from_that_mean": {"r²SCAN": {"sign": "as of holes", "Hall_density_1e22_per_cm3": 29.5, "Hall_density_per_atom": 3.84, "Hall_mobility_for_each_nm_of_path_cm2_V_s": 0.0926}, "LAK": {"sign": "as of holes", "Hall_density_1e22_per_cm3": 9.9, "Hall_density_per_atom": 1.29, "Hall_mobility_for_each_nm_of_path_cm2_V_s": 0.272}, "HSE06": {"sign": "as of holes", "Hall_density_1e22_per_cm3": 2.22, "Hall_density_per_atom": 0.289, "Hall_mobility_for_each_nm_of_path_cm2_V_s": 1.13}}, "by_band_in_r²SCAN_for_equal_paths": {"about": "The bands near the Fermi level, upwards in energy, but for those with next to no part. Two that a screw axis sticks together on a face of the zone count as one.", "bands": [{"percent_of_the_conductivity": 21.7, "part_of_the_mean_Hall_coefficient_1e-10_m3_C": 6.4}, {"percent_of_the_conductivity": 78.2, "part_of_the_mean_Hall_coefficient_1e-10_m3_C": -6.17}, {"percent_of_the_conductivity": 0.0, "part_of_the_mean_Hall_coefficient_1e-10_m3_C": -0.012}]}, "magnetoresistance": {"about": "The rise of the resistivity in a field, in % and to no finer than 0.001, for equal paths. It depends only on the field times the path. A mean is over fields and currents along x, y and z. These values have no lab check.", "transverse_mean": {"r²SCAN": {"100 T nm": 1.7, "1000 T nm": 48.0}, "PBEsol": {"100 T nm": 1.8, "1000 T nm": 48.0}, "LAK": {"100 T nm": 1.7, "1000 T nm": 47.0}, "HSE06": {"100 T nm": 1.7, "1000 T nm": 44.0}, "r²SCAN with spin–orbit coupling": {"100 T nm": 1.6, "1000 T nm": 47.0}}, "longitudinal_mean": {"r²SCAN": {"100 T nm": 0.34, "1000 T nm": 9.1}, "PBEsol": {"100 T nm": 0.36, "1000 T nm": 9.5}, "LAK": {"100 T nm": 0.33, "1000 T nm": 8.9}, "HSE06": {"100 T nm": 0.33, "1000 T nm": 8.5}, "r²SCAN with spin–orbit coupling": {"100 T nm": 0.3, "1000 T nm": 8.9}}, "in_r²SCAN_at_100_T_nm": {"field along x": {"current along x": 0.45, "current along y": 1.5, "current along z": 2.5}, "field along y": {"current along x": 1.4, "current along y": 0.52, "current along z": 2.6}, "field along z": {"current along x": 1.2, "current along y": 1.2, "current along z": 0.056}}}, "Fermi_surface": {"r²SCAN": {"rho_lambda_1e-16_ohm_m2": {"along a": 28.1, "along c": 16.6, "mean": 22.8}, "mean_speed_1e5_m_s": 6.74, "ballistic_conductance_1e15_S_m2": {"(0001)": 0.401, "(10-10)": 0.279, "(11-20)": 0.291, "(10-11)": 0.374}}, "PBEsol": {"rho_lambda_1e-16_ohm_m2": {"along a": 27.9, "along c": 16.3, "mean": 22.6}, "mean_speed_1e5_m_s": 6.34, "ballistic_conductance_1e15_S_m2": {"(0001)": 0.407, "(10-10)": 0.281, "(11-20)": 0.294, "(10-11)": 0.379}}, "LAK": {"rho_lambda_1e-16_ohm_m2": {"along a": 28.7, "along c": 16.8, "mean": 23.2}, "mean_speed_1e5_m_s": 6.82, "ballistic_conductance_1e15_S_m2": {"(0001)": 0.395, "(10-10)": 0.274, "(11-20)": 0.285, "(10-11)": 0.369}}, "HSE06": {"rho_lambda_1e-16_ohm_m2": {"along a": 30.9, "along c": 17.8, "mean": 24.8}, "mean_speed_1e5_m_s": 7.95, "ballistic_conductance_1e15_S_m2": {"(0001)": 0.37, "(10-10)": 0.256, "(11-20)": 0.266, "(10-11)": 0.346}}, "r²SCAN with spin–orbit coupling": {"rho_lambda_1e-16_ohm_m2": {"along a": 28.5, "along c": 16.8, "mean": 23.1}, "mean_speed_1e5_m_s": 6.67, "ballistic_conductance_1e15_S_m2": {"(0001)": 0.398, "(10-10)": 0.276, "(11-20)": 0.288, "(10-11)": 0.37}}}, "at_0_K": {"Hall_coefficient_1e-10_m3_C": {"r²SCAN": {"equal_mean_free_paths": {"field along a": -0.77, "field along c": 1.94, "mean": 0.133}, "equal_relaxation_times": {"field along a": 3.43, "field along c": 3.82, "mean": 3.56}}}, "largest_change_of_a_component_with_finer_meshes_and_sheets_in_r²SCAN": {"equal_mean_free_paths": {"1e-10_m3_C": 0.018, "percent_of_the_largest_component": 0.9}, "equal_relaxation_times": {"1e-10_m3_C": 0.007, "percent_of_the_largest_component": 0.2}}}, "copper_calculated_likewise": {"Hall_coefficient_at_295_K_1e-10_m3_C": {"with_the_phonons'_scattering": {"r²SCAN": -0.399, "PBEsol": -0.389, "RPBE": -0.477}, "equal_mean_free_paths": {"r²SCAN": -0.357, "PBEsol": -0.358, "LAK": -0.35, "HSE06": -0.375}, "equal_relaxation_times": {"r²SCAN": -0.452, "PBEsol": -0.453, "LAK": -0.444, "HSE06": -0.472}}, "transverse_magnetoresistance_at_100_T_nm_percent": {"r²SCAN": 0.027, "PBEsol": 0.027, "LAK": 0.027, "HSE06": 0.028}}, "structure_in_r²SCAN": {"conventional_cell": {"lengths_A": [5.5606, 5.5606, 2.9138], "angles_deg": [90.0, 90.0, 120.0]}, "primitive_vectors_A": [[5.5606, 0.0, 0.0], [-2.7803, 4.8156, 0.0], [0.0, 0.0, 2.9138]], "fractional_sites": [["Ca", 0.0, 0.0, 0.0], ["Rh", 0.5, 0.0, 0.5], ["Rh", 0.0, 0.5, 0.5], ["Rh", 0.5, 0.5, 0.5], ["B", 0.3333, 0.6667, 0.0], ["B", 0.6667, 0.3333, 0.0]]}, "notes_on_the_results": {"doubts": ["For a field along at least one axis, the Hall coefficient's sign depends on the scattering.", "In r²SCAN its bands' parts of the mean Hall coefficient for equal paths nearly cancel, so unequal scattering could change even its sign."]}, "run_times": ["r²SCAN relaxation of the crystal, with a search for lower electronic states, in our DFT code (6 atoms): 79 s on 32 vCPUs (Intel Xeon).", "r²SCAN Fermi sheets at 295 K, with their orbits in a magnetic field, in our DFT code (6 atoms): 68 s on 16 vCPUs (AMD EPYC).", "r²SCAN Fermi sheets at 0 K, with their orbits in a magnetic field, in our DFT code, 2 runs (6 atoms): 26 to 47 s each on 16 vCPUs (Intel Xeon).", "PBEsol Fermi sheets at 295 K, with their orbits in a magnetic field, in our DFT code (6 atoms): 159 s on 16 vCPUs (Intel Xeon).", "LAK Fermi sheets at 295 K, with their orbits in a magnetic field, in our DFT code (6 atoms): 92 s on 16 vCPUs (Intel Xeon).", "HSE06 Fermi sheets at 295 K, with their orbits in a magnetic field, in our DFT code (6 atoms): 151 s on 16 vCPUs (Intel Xeon).", "r²SCAN with spin–orbit coupling Fermi sheets at 295 K, with their orbits in a magnetic field, in our DFT code (6 atoms): 85 s on 16 vCPUs (Intel Xeon)."]}